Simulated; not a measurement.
{"formula": "K3Cr2P3S12", "space_group": "P2_1/c", "property": "Bader charges", "method": {"name": "r²SCAN+rVV10, with Bader's analysis of the density", "program": "our DFT code", "known_error": "In our tests on over 100 crystals, our DFT code's and VASP's mean charges of an element differed by 0.01 e in the median, and by about 0.3 e at most, in perchlorates, where our DFT code's match a calculation with all the electrons."}, "notes": ["Sites are numbered by element in the order of the structure's list, and are given only where an element's atoms differ by 0.05 e or more.", "A Bader charge is not an oxidation state: in a salt it's usually smaller, and in an alloy it also counts how the atoms share the space.", "Our own script averages the atoms' charges, and gives any maximum of the density on a bond between two like atoms of a non-metal or metalloid to those atoms.", "The remaining notes are on the crystal's structure and ground state.", "Without a U, the gap in r²SCAN+rVV10 of a compound with moments on an open d shell can be several times too narrow.", "r²SCAN+rVV10 can choose the wrong magnetic order, or give one to a crystal that really has none."], "structure": {"cell": {"a": 9.711, "b": 11.987, "c": 19.288, "beta": 113.69}, "sites": [["K", "4e", 0.1938, 0.1324, 0.1998], ["K", "4e", 0.2786, 0.0723, 0.5455], ["K", "4e", 0.2996, 0.0742, 0.8813], ["Cr", "4e", 0.2394, 0.7249, 0.7911], ["Cr", "4e", 0.2261, 0.7169, 0.6028], ["P", "4e", 0.0268, 0.1801, 0.3522], ["P", "4e", 0.2471, 0.7444, 0.4491], ["P", "4e", 0.4867, 0.6216, 0.7468], ["S", "4e", 0.0621, 0.6553, 0.6667], ["S", "4e", 0.0571, 0.6262, 0.0719], ["S", "4e", 0.0845, 0.6117, 0.2527], ["S", "4e", 0.1156, 0.6492, 0.8669], ["S", "4e", 0.1202, 0.6299, 0.477], ["S", "4e", 0.2476, 0.1714, 0.3877], ["S", "4e", 0.2915, 0.1142, 0.7114], ["S", "4e", 0.3918, 0.6797, 0.4061], ["S", "4e", 0.3827, 0.553, 0.6405], ["S", "4e", 0.3741, 0.684, 0.0507], ["S", "4e", 0.3973, 0.7147, 0.2272], ["S", "4e", 0.3935, 0.5593, 0.8171]], "relaxed_in": "r²SCAN+rVV10", "starting_structure": "a measured one from the Crystallography Open Database"}, "values": {"mean_charges_e": {"K": 0.85, "Cr": 1.41, "P": 1.65, "S": -0.86}, "charges_of_unlike_sites_e": {"P1": 1.71, "P2": 1.61, "P3": 1.65, "S1": -0.85, "S2": -0.85, "S3": -0.86, "S4": -0.8, "S5": -0.84, "S6": -0.99, "S7": -1.01, "S8": -0.86, "S9": -0.85, "S10": -0.83, "S11": -0.78, "S12": -0.83}, "mean_basin_volumes_Å3": {"K": 22.3, "Cr": 9.8, "P": 10.1, "S": 31.3}}, "ground_state": {"method": "r²SCAN+rVV10", "program": "our DFT code", "energy_above_hull_meV_per_atom": 0, "magnetic_order": "antiferromagnetic"}, "notes_on_the_results": {"notes": ["The basins leave out 4% of the cell, where the density is under 0.001 electrons per bohr³."]}, "run_times": {"this_property": ["Our DFT code, r²SCAN+rVV10 single point with Bader charges (80 atoms, 24 k-points, spin-polarised): 11 min on 16 vCPUs (AMD EPYC)."]}}